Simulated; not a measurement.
{"formula": "Ti3AlC4", "space_group": "Pm-3m", "property": "core-level shift in X-ray photoemission", "of": {"line": "Al 2p", "reference": "aluminium, in space group 225"}, "method": {"name": "r²SCAN without spin–orbit coupling, with a core electron lifted to the Fermi level on one atom in a supercell of 64 atoms, and the valence electrons relaxed (ΔSCF). Our own script subtracts the reference crystal's result", "program": "VASP 6.6.1", "known_error": "In our tests on 43 lines of metals it missed the measured shifts by 0.3 eV on average, and Pd's and Pt's in intermetallics were about 0.6 too high."}, "notes": ["A positive shift is a higher binding energy than the reference's. The initial-state part is from the level's depth in the ground state, and the screening part is positive where the hole is screened less well than in the reference. Satellites, vibrations and surfaces are left out.", "The level's depth is from the crystal's own cell, and the screening part from two runs of the supercell with the same settings, with the hole and without. There the hole's atom is a species of its own, and the others may have softer PAW files.", "The reference was calculated at its measured structure."], "values": {"binding_energy_from_the_fermi_level_eV": 72.25, "binding_energy_shift_eV": -0.45, "initial_state_part_eV": -1.16, "screening_part_eV": 0.71, "counted_from": "the Fermi level", "reference_counted_from": "the Fermi level"}, "structure": {"cell": {"a": 4.314}, "sites": [["Ti", "3c", 0, 0.5, 0.5], ["Al", "1a", 0, 0, 0], ["C", "1b", 0.5, 0.5, 0.5], ["C", "3d", 0.5, 0, 0]], "relaxed_in": "r²SCAN", "starting_structure": "an ordered model of a disordered alloy, made by putting other elements into a structure from the Materials Project or the Crystallography Open Database and relaxing it with the learned potential PET-OMat"}, "ground_state": {"method": "r²SCAN", "program": "our DFT code", "energy_above_hull_meV_per_atom": 233, "magnetic_order": "none"}, "run_times": {"this_property": ["VASP, r²SCAN ground state with its core levels, 2 runs: 12 s (1 atom, 23×23×23 k-mesh) and 27 s (8 atoms, 1,024 k-points) on 16 vCPUs (AMD EPYC).", "VASP, r²SCAN ΔSCF core-level binding energy from a ground state and a core-hole run, 2 runs: 77 s (27 atoms, 4×4×4 k-mesh) and 6.5 min (64 atoms, 54 k-points) on 16 vCPUs (AMD EPYC).", "Together these used 2.2 vCPU-hours.", "Its runs, timed or not, include those on its reference."]}}